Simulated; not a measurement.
{"molecule": "TaMe3", "what": "The cross section and rate for the ionisation of trimethyltantalum by electrons, with its polarisability, in the gas", "formula": "C3H9Ta", "ligands": {"Me": "methyl"}, "about": "Each species is calculated as one molecule in vacuum, in its lowest form found. Molecules are chosen to fill series, and some have never been made.", "series": ["The ions of MMe3, in the gas", "The ions of TaX3, in the gas", "The ions of TaMeₙ, in the gas", "The ions of TaMe₃₋ₙClₙ, in the gas"], "method": {"structure": "The lowest form found of the neutral, a singlet, from starts that the learned potential OrbMol-v2 proposed. It was relaxed in ωB97X-D3(BJ), in PySCF.", "cross_section": "The binary-encounter-Bethe (BEB) model of Kim and Rudd (Phys. Rev. A 50, 3954), a formula with no fitted constant, on the binding and kinetic energies of Hartree–Fock orbitals from PySCF 2.15.1. Those are in def2-TZVP. The level with the largest share (94%) of the orbital that ωB97X-D3(BJ)'s ion lacks is moved to ωB97M-V's vertical ionisation energy, as is any that lies above that, and the others keep Hartree–Fock's energies, which are often too deep. The rates depend strongly on those levels, so they're rougher than the peak. It's the total over all the ions that a collision gives, but leaves out excitation followed by autoionisation. Orbitals of like energies are listed together. Atoms beyond Ne have that basis uncontracted, and SBKJC core potentials, after Huo and Kim (Chem. Phys. Lett. 319, 576). Ionisation from those cores is left out.", "on_G₀W₀'s_levels": "The same sum, on ωB97X-D3(BJ)'s orbitals in that basis, with their binding energies from PySCF's G₀W₀ (density-fitted, by analytic continuation), and with no level moved. Each estimates a band of the photoelectron spectrum, without spin–orbit coupling, though beyond about 20 eV a real band often breaks up into satellites. Levels that DFT puts deeper than 40 eV only keep DFT's energies, and are marked so. A level's make-up is Löwdin's, in the free atoms' orbitals. Each spin has levels of its own, which only roughly stand for the ion's multiplets.", "dipole_and_polarisability": "ωB97M-V without its VV10 term, in PySCF, with all electrons in x2c-TZVPPall and diffuse functions. The polarisability is the electronic part alone, from the dipole in small static fields."}, "checks_against_measurements": ["On 1 measured peak cross section of a transition metal's compound, BEB on Hartree–Fock's levels is off by 0.30 Å² (2.0%), but that is too few to judge. BEB on G₀W₀'s levels is off by 9.7%.", "The rates, and the cross sections away from the peak, aren't checked.", "On 23 measured first photoelectron bands of transition metals' compounds (mostly closed shells), G₀W₀ is off by a mean of 0.25 eV (2.6%) and at most 0.7 eV, which passes the limit of 5% that was set beforehand. Their deeper levels aren't checked.", "On 16 measured polarisabilities (of hydrides, halides, three metallocenes and OsO4), ωB97M-V is off by a mean of 0.31 Å³ (3.6%), which passes the limit of 6% that was set beforehand, as do its trends. It had no case like this one, so this counts as unchecked."], "doubts": ["Some of these results are doubtful; see the notes after them."], "vertical_ionisation_energy_eV": {"ωB97M-V": 6.45, "PBE0-D3(BJ)": 6.31, "r²SCAN-D4": 6.32, "B2GP-PLYP-D3(BJ)": 6.35, "CCSD(T)": 6.48}, "Hartree–Fock_orbitals_[binding_eV,kinetic_eV,electrons]": [[7.4, 31.3, 2, "moved to the ionisation energy"], [10.7, 33.6, 4], [12.0, 28.4, 2], [14.6, 24.9, 8], [15.0, 24.3, 4], [24.7, 33.1, 6], [48.6, 46.3, 6], [87.4, 35.9, 2], [304.4, 435.9, 6]], "BEB_cross_section_Å²": {"8 eV": 0.596, "10 eV": 1.31, "12 eV": 2.16, "15 eV": 3.81, "20 eV": 7.42, "30 eV": 11.9, "50 eV": 15.0, "70 eV": 15.4, "100 eV": 14.7, "200 eV": 11.3, "500 eV": 6.5, "1000 eV": 3.91}, "its_peak": {"eV": 66, "Å²": 15.4}, "BEB_rate_coefficient_for_Maxwellian_electrons_m³_per_s": {"kT = 2 eV": {"value": 1.6e-15, "with_the_methods'_highest_and_lowest_ionisation_energies": [1.5e-15, 1.7e-15]}, "kT = 3 eV": {"value": 7.3e-15, "with_the_methods'_highest_and_lowest_ionisation_energies": [7.2e-15, 7.7e-15]}, "kT = 5 eV": {"value": 3.2e-14, "with_the_methods'_highest_and_lowest_ionisation_energies": [3.2e-14, 3.3e-14]}, "kT = 10 eV": {"value": 1.3e-13, "with_the_methods'_highest_and_lowest_ionisation_energies": [1.3e-13, 1.3e-13]}}, "on_G₀W₀'s_levels": {"G₀W₀_levels_[binding_eV,kinetic_eV,electrons,make-up]": [[6.2, 29.0, 2, "72% Ta 5d, 24% Ta 6s"], [10.0, 34.7, 4, "67% C 2p, 22% Ta 5d"], [11.2, 28.5, 2, "69% C 2p"], [13.9, 25.5, 8, "57% C 2p, 38% H 1s"], [14.2, 24.8, 4, "56% C 2p, 35% H 1s"], [21.7, 33.9, 6, "52% C 2s, 40% H 1s"], [44.3, 46.4, 6, "98% Ta 5p", "DFT's"], [78.8, 36.5, 2, "96% Ta 5s", "DFT's"], [278.8, 435.5, 6, "99% C 1s", "DFT's"]], "BEB_cross_section_Å²": {"8 eV": 0.816, "10 eV": 1.62, "12 eV": 2.84, "15 eV": 4.97, "20 eV": 8.89, "30 eV": 13.7, "50 eV": 16.9, "70 eV": 17.2, "100 eV": 16.2, "200 eV": 12.4, "500 eV": 7.07, "1000 eV": 4.24}, "its_peak": {"eV": 63, "Å²": 17.2}, "BEB_rate_coefficient_for_Maxwellian_electrons_m³_per_s": {"kT = 2 eV": 2.1e-15, "kT = 3 eV": 9.3e-15, "kT = 5 eV": 3.9e-14, "kT = 10 eV": 1.5e-13}, "agreement": "Its first level, at 6.18 eV, is 3% below ωB97M-V's vertical ionisation energy without its spin–orbit shift. Its peak is 12% above that on Hartree–Fock's levels, and its rate at kT = 3 eV is 28% above theirs."}, "in_ωB97M-V": {"dipole_moment_D": 0.01, "mean_polarisability_Å³": 14.7}, "atoms_in_ωB97X-D3(BJ)_Å": "Ta 0.000 0.000 0.000; C -1.741 -0.469 -1.119; H -2.211 0.533 -1.253; H -1.538 -0.890 -2.118; H -2.459 -1.117 -0.588; C 0.050 -0.260 2.111; H 0.946 -0.838 2.404; H -0.840 -0.759 2.532; H 0.127 0.754 2.557; C 1.898 0.177 -0.944; H 2.648 -0.436 -0.411; H 1.909 -0.106 -2.011; H 2.197 1.244 -0.862", "notes_on_the_results": {"doubts": ["The triplet of TaMe3 lies too close to its singlet to be sure of its spin.", "In ωB97M-V, TaMe3 is a mixture of spins (⟨S²⟩ is 0.27, against 0.00 for a pure singlet), and no energy is corrected for that."]}, "run_times": ["ωB97X-D3(BJ) relaxations of a neutral species, with its vibrations, and its single points in four functionals and with spin–orbit coupling, and its ions at that structure, its Hartree–Fock orbitals and its dipole in small fields, in PySCF (13 atoms): 849 s on 8 vCPUs (AMD EPYC).", "ωB97X-D3(BJ) single points of a neutral and its cation, with the neutral's Hartree–Fock orbitals and G0W0 levels, in PySCF (13 atoms): 87 s on 4 vCPUs (Intel Xeon)."]}